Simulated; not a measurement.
{"property": "migration barrier of a dopant or an impurity", "host": "Ge", "host_structure": "diamond-cubic", "guest": "Si", "defect": "interstitial Si", "charge": 2, "unpaired_electrons": 0, "choice_of_charge": "A rough first look in r²SCAN tried the charges +4, +2 and 0, and set aside +4, for which it had no lowest form that held its carriers. This one was taken as the lowest of the rest over part of the gap. It needn't be the stable one at a given Fermi level.", "definition": "The highest point of the lowest path that was found on which the guest can travel without end in at least one direction, counted from the defect's lowest form (a form is a relaxed local minimum), at a fixed charge and spin. As for diffusion in equilibrium, the path needn't pass through that form, though a guest that starts there has to get out of it first. The guest may take a host atom's site while that atom stays beside it (within 3.3 Å for the lowest form, unless the path has a lower one, and about 4.7 Å on the way, or 0.3 Å more in the larger cell). It leaves out the energy to form the defect, and any trapping at others.", "method": "Plane-wave PAW DFT in our DFT code, on the host's r²SCAN lattice, with the supercell fixed and all atoms free. Forms were relaxed from many starts and joined by climbing-image elastic bands, in r²SCAN at 420 eV, in 64 sites with 2×2×2 k-points. The search then went on from its low forms and hops in 216 sites with one mean-value k-point. In all it took 81 relaxations and 64 bands in r²SCAN. r²SCAN's barrier is from single points on the deciding structures, at 520 eV with 2×2×2 k-points. HSE06's adds to each of those the change from r²SCAN to HSE06 in the 64-site cell, where both relaxed the forms and the bands. HSE06 had no search of its own. The barrier has no spin polarisation. Single points at 420 eV, with the searches' k-points, then tested the lowest form and the highest saddle against r²SCAN's triplet and, if that lay under 2.5 eV above, against a start with opposite spins. Warnings about magnetism can come from those. A charged cell has a uniform background, and no correction, which would nearly cancel in a barrier. There is no zero-point, thermal, spin–orbit or added dispersion term.", "known_errors": "Against measured barriers of interstitials, r²SCAN missed 13 in covalent semiconductors, mostly silicon, by 0.11 eV on average (at worst 0.75 too low); 5 of H, Li and He in TiO₂, SnO₂ and In₂O₃ by 0.42 eV on average (at worst 1.15 too low); and 10 loosely measured ones, most in nitrides, by 0.43 eV on average (at worst 1.15 too low). HSE06 did about as well. None was of a halogen or in HfO₂, ZrO₂ or Al₂O₃, and a measured barrier can include trapping or be along a harder direction. The search can miss a lower form or path. A second one, with other random starts and twice the effort, moved 3 of 97 barriers by over 0.1 eV. VASP, on the same structures, came within 0.02 eV of 18 r²SCAN barriers of closed-shell defects in hosts with a gap, on average, and 0.11 at worst.", "doubts": ["Some of these results are doubtful; see the notes after them."], "migration_barrier_eV": {"r2SCAN": null, "HSE06": null}, "why_null": {"r2SCAN": "At the smaller cell's saddle, r²SCAN has a state with 2 unpaired electrons 0.16 eV lower, in which holes have spread into the host's valence band, so the defect doesn't hold this charge there.", "HSE06": "At the smaller cell's saddle, r²SCAN has a state with 2 unpaired electrons 0.16 eV lower, in which holes have spread into the host's valence band, so the defect doesn't hold this charge there."}, "path": {"about": "Structures and energies here are r²SCAN's as relaxed, before the final single points, and energies count from form A. A letter stands for all of a form's copies by symmetry, and a hop may be taken either way. Up to five of the lowest forms are listed, with those on the path. Other atoms than those named may lie well off their sites.", "forms": {"A": {"r2SCAN_energy_eV": 0.0, "is": "Si on a site of Ge, with a displaced Ge atom 2.6 Å from it. Nearest to the guest are 5 Ge at 2.42 to 2.57 Å."}, "B": {"r2SCAN_energy_eV": 0.06, "is": "Si on a site of Ge, with a displaced Ge atom 2.9 Å from it. Nearest to the guest are 4 Ge at 2.42 to 2.51 Å and 1 Ge at 2.91 Å."}, "C": {"r2SCAN_energy_eV": 0.25, "is": "Si between the sites. Nearest to the guest are 4 Ge at 2.56 to 2.58 Å and 6 Ge at 2.91 to 2.92 Å."}}, "hops": [{"hop": 1, "between": ["C", "A"], "largest_moves": "Ge by 2.5 Å and Si by 2.4 Å", "r2SCAN_energies_along_it_eV": [0.25, 0.37, 0.83, 1.21, 1.09, 0.75, 0.27, 0.02], "is_the_highest": true}], "a_sequence_of_hops_that_repeats": [1, 1], "at_the_highest_saddle": "Nearest to the guest are 2 Ge at 2.39 to 2.41 Å, 2 Ge at 2.66 Å and 3 Ge at 2.89 to 2.97 Å."}, "r2SCAN_as_relaxed_by_sites_in_the_supercell_eV": {"64": 1.34, "216": 1.21, "64, for the larger cell's form and saddle": 1.4}, "structures": {"about": "The cells are the host's r²SCAN ones. The atoms are those within 4.5 Å of the guest, in Å from it, as r²SCAN relaxed them. The saddle needn't lie beside the lowest form.", "space_group": "Fd-3m (227)", "conventional_cell_ang": [[5.675, 0.0, 0.0], [0.0, 5.675, 0.0], [0.0, 0.0, 5.675]], "supercell_ang": [[0.0, -17.025, 0.0], [-17.025, 0.0, 0.0], [0.0, 0.0, -17.025]], "lowest_form": ["Si 0.00 0.00 0.00", "Ge -1.40 -1.40 1.40", "Ge 1.45 1.44 1.43", "Ge -1.44 1.44 -1.44", "Ge 1.44 -1.44 -1.44", "Ge 1.48 1.48 -1.49", "Ge 0.06 -2.80 2.80", "Ge -2.80 0.05 2.80", "Ge -2.80 -2.80 -0.06", "Ge 0.02 2.91 2.81", "Ge 0.02 -2.81 -2.91", "Ge -2.82 2.91 -0.02", "Ge -2.82 0.02 -2.91", "Ge 2.91 0.02 2.82", "Ge 2.91 -2.82 -0.02", "Ge 2.96 2.96 0.05", "Ge 2.96 -0.05 -2.97", "Ge -0.06 2.97 -2.97"], "highest_saddle": ["Si 0.00 0.00 0.00", "Ge -2.29 0.49 -0.49", "Ge -0.30 -1.69 1.69", "Ge 0.73 0.52 2.50", "Ge 0.73 -2.50 -0.52", "Ge -0.85 1.95 -1.95", "Ge 2.07 1.91 0.94", "Ge 2.07 -0.94 -1.91", "Ge 0.59 0.47 -3.32", "Ge 0.59 3.32 -0.47", "Ge 3.48 0.44 -0.44", "Ge -3.66 1.87 0.99", "Ge -3.66 -0.99 -1.88", "Ge -2.38 -2.58 2.58", "Ge -0.84 1.86 3.85", "Ge -0.84 -3.85 -1.86"]}, "notes_on_the_results": {"doubts": ["In r²SCAN, at the highest saddle, a mostly empty level lies below the host's valence edge, so the defect may not quite hold this charge there.", "In r²SCAN a state with 2 unpaired electrons is lower at the lowest form or the saddle, and no path was calculated in it. So this barrier may be an excited spin's."]}, "warnings_in_any_run_including_those_set_aside": {"cutoff_below_recommended": "The cutoff of 420 eV is below the recommended 500 eV.", "neb_end_point": "The last end point is roughly 0.020 eV above its minimum, with a residual force of 0.0685 eV/Å, so the barrier from this end point is underestimated.", "lost_moment": "An atom or the cell lost its initial magnetic moment.", "gap_may_close": "The band gap may be spurious or overestimated because this calculation uses exact exchange with too few k-points."}, "run_times": ["a first look at one charge, with several r²SCAN relaxations side by side, in our DFT code (65 atoms): 670 s on 16 vCPUs (AMD EPYC).", "a stretch of the search, which is many r²SCAN relaxations and elastic bands, in our DFT code, 5 runs (65 atoms): 2,948 to 6,511 s each on 16 vCPUs (AMD EPYC).", "r²SCAN single point, in our DFT code, 2 runs (65 atoms): 80 to 81 s each on 16 vCPUs (AMD EPYC).", "a stretch of the search, which is many r²SCAN relaxations and elastic bands, in our DFT code, 3 runs (217 atoms): 1,093 to 7,754 s each on 32 vCPUs (AMD EPYC).", "r²SCAN single point, at the higher cutoff and on the finer mesh, in our DFT code, 6 runs (217 atoms): 403 to 556 s each on 16 vCPUs (AMD EPYC).", "relaxations in r²SCAN and then in HSE06, in our DFT code, 2 runs (65 atoms): 245 to 345 s each on 16 vCPUs (AMD EPYC).", "elastic bands in r²SCAN and then in HSE06, with their ends' relaxations, in our DFT code, 4 runs (65 atoms): 1,606 to 2,455 s each on 16 vCPUs (AMD EPYC).", "HSE06 single point, in our DFT code (65 atoms): 270 s on 16 vCPUs (AMD EPYC).", "r²SCAN single points that test a closed shell against spin-polarised states, in our DFT code (217 atoms): 833 s on 32 vCPUs (AMD EPYC).", "r²SCAN and HSE06 single points that test a closed shell against spin-polarised states, in our DFT code, 2 runs (65 atoms): 1,940 to 2,107 s each on 16 vCPUs (AMD EPYC)."]}